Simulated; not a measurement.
{"formula": "C10H4F2", "space_group": "P2_1/c", "property": "spin–orbit splittings at the band edges", "method": {"name": "r²SCAN with spin–orbit coupling", "program": "dft", "known_error": "In our tests on 11 semiconductors with no atom heavier than tellurium, r²SCAN's split-off energies were typically 5% under the measured ones (in Carrier and Wei, arXiv:cond-mat/0403409), while its gaps are usually too narrow, and its spin splittings have had only one test against measurement (Sakano et al., arXiv:1205.3005)."}, "notes": ["The bands, and so the gap, were made self-consistent with spin–orbit coupling, with no atom moved.", "The crystal has an inversion, which with time reversal keeps every level twofold, so no band's spins are split.", "The remaining notes are on the crystal's structure and ground state.", "In a crystal of molecules, the gap in r²SCAN+rVV10 was typically 35 to 45% narrower than by G₀W₀ in our tests."], "structure": {"cell": {"a": 3.73, "b": 5.765, "c": 16.059, "beta": 95.36}, "sites": [["C", "4e", 0.01, 0.0515, 0.4174], ["C", "4e", 0.1534, 0.2082, 0.476], ["C", "4e", 0.1474, 0.1583, 0.5613], ["C", "4e", 0.2991, 0.1896, 0.124], ["C", "4e", 0.4331, 0.0607, 0.1774], ["H", "4e", 0.2726, 0.133, 0.9554], ["H", "4e", 0.4506, 0.0546, 0.7756], ["F", "4e", 0.0221, 0.1006, 0.336]], "relaxed_in": "r²SCAN+rVV10", "starting_structure": "a measured one from the Crystallography Open Database"}, "values": {"r²SCAN_gap_without_the_coupling_eV": 2.97, "r²SCAN_gap_with_the_coupling_eV": 2.97, "valence_top_at": "Γ", "conduction_bottom_at": "Γ", "valence_spin_splitting_meV": 0, "valence_spin_splitting_coefficient_α_eV_Å": 0, "conduction_spin_splitting_meV": 0, "conduction_spin_splitting_coefficient_α_eV_Å": 0}, "ground_state": {"method": "r²SCAN+rVV10", "program": "dft", "energy_above_hull_meV_per_atom": 516, "magnetic_order": "none"}, "notes_on_the_results": {"notes": ["Without the coupling, neither edge is a threefold level that lies clear of the other bands, so no split-off energy is given.", "The remaining notes are on the crystal's structure and ground state.", "Its volume ends 6% smaller than in the measured structure from which it began. The calculation leaves out thermal and zero-point expansion."]}, "run_times": {"this_property": ["r²SCAN single point (32 atoms, 30 k-points): 9 s on 4 vCPUs (Intel Xeon).", "r²SCAN single point (32 atoms, 120 k-points): 7 s on 16 vCPUs (AMD EPYC).", "r²SCAN single point with band energies (32 atoms, 30 k-points, bands at 70 k-points): 9 s on 16 vCPUs (AMD EPYC).", "r²SCAN single point with band energies (32 atoms, 30 k-points, bands at 5 k-points): 9 s on 4 vCPUs (Intel Xeon).", "r²SCAN+SOC single point with band energies (32 atoms, 30 k-points, with a search for the band edges over many further k-points): 19 s on 16 vCPUs (AMD EPYC).", "Together these used 11 vCPU-minutes."]}}